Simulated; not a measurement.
{"formula": "AlSiP3", "space_group": "Pnma", "property": "point defect", "of": {"defect": "Al vacancy"}, "method": {"name": "HSE06 supercell at one k-point, with the atoms held where r²SCAN left them after a search in PBEsol, and corrected for its size", "program": "VASP 6.6.1, with our DFT code for the band gap and the permittivities, and pydefect 0.10.1 for the correction", "known_error": "This sort of defect wasn't checked systematically, but donors' levels deeper than 0.1 eV were 0.3 eV from measured ones on average, and anion vacancies' 0.5 eV."}, "notes": ["Charges from +3 to −3 were calculated, in a supercell of 80 atoms whose images lie 11.8 Å apart. There, at one mean-value k-point, away from Γ, VASP relaxed 17 defect structures with PBEsol, and then, with r²SCAN, the best at each charge that the defect held. A relaxation stops, often at its first step in the second functional, once it is predicted to gain under 4 meV more in the first or 8 meV in the second, and that gain is counted. One that runs out of steps may have up to 50 meV left. The size correction (after Kumagai and Oba) uses a static permittivity of 15 to 22 by axis."], "caution": "Some of these results are doubtful; see the notes after them.", "structure": {"cell": {"a": 5.886, "b": 9.886, "c": 6.114}, "sites": [["Al", "4a", 0, 0, 0], ["Si", "4c", 0.0001, 0.25, 0.4378], ["P", "4c", 0.1136, 0.25, 0.0878], ["P", "8d", 0.1101, 0.0588, 0.6068]], "relaxed_in": "r²SCAN", "starting_structure": "a measured one from the Crystallography Open Database"}, "values": {"host_band_gap_eV": 0.87, "stable_charges": [0, -1, -2, -3], "further_charges_may_be_stable": true, "transition_levels": [{"charges": "0/-1", "above_valence_band_eV": null, "below_conduction_band_eV": null}, {"charges": "-1/-2", "above_valence_band_eV": null, "below_conduction_band_eV": null}, {"charges": "-2/-3", "above_valence_band_eV": null, "below_conduction_band_eV": null}]}, "ground_state": {"method": "r²SCAN", "program": "our DFT code", "energy_above_hull_meV_per_atom": 12, "magnetic_order": "none"}, "notes_on_the_results": {"notes": ["VASP then ran HSE06 on four of the defect's structures and on the perfect cell, with the atoms held. Those are the states that were stable in r²SCAN or might become so, and the hybrid hasn't tested any other charge. The valence-band top is the perfect cell's highest level, moved by r²SCAN's step from its k-point to the true top, and the gap of 0.9 eV is HSE06's by our DFT code.", "A carrier is widely spread in the hybrid. In so small a cell its exchange with itself and the size correction then make its level too deep, so that isn't settled. In our tests such acceptors came out 0.15 to 0.35 eV deeper than measured.", "As the Fermi level rises through the gap, the defect's charge goes from 0 to −1, then −2, then −3. (0/−1) is shallow: no deeper state of its hole was found, and a hydrogen-like model with a calculated band mass of 0.41 free-electron masses binds it by roughly 0.019 eV. (−1/−2) isn't settled, and came out 0.42 eV above the valence-band top and 0.46 eV below the conduction-band bottom. (−2/−3) isn't settled, and came out 0.70 eV above the valence-band top and 0.17 eV below the conduction-band bottom. No positive state was found to be stable in the gap.", "Counting from the valence-band top, the study from r²SCAN's energies, in the same gap, has (0/−1) shallow, about 0.019 eV from the valence-band top by a hydrogen-like model; (−1/−2) at 0.30 eV; (−2/−3) at 0.58 eV.", "At a charge of −1, its 6 nearest P (at first 2.46 to 2.62 Å away) move about 0.05 Å inwards. At a charge of −2, with one unpaired electron and 47% of the atoms' spin on four P, its 6 nearest P (at first 2.46 to 2.62 Å away) move by under 0.05 Å on average. At a charge of −3, its 6 nearest P (at first 2.46 to 2.62 Å away) move by under 0.05 Å on average.", "In HSE06 some of the charge is in a band at a charge of 0, so that state is left out.", "At a charge of −1 and −2 a carrier has a wide orbital, which in so small a cell gains up to 0.09 eV too much by exchange with itself, so it may be bound that much less.", "That near the conduction-band bottom, and at so high a charge, (−2/−3) may not lie in the gap at all, given the error of the correction for the cell's size.", "These further numbers aren't settled. A state at a charge of 0 isn't counted, since some of the charge is in a band. If it is counted, then by HSE06's own states, at 0, −1, −2 and −3, (0/−1) lies 0.13 eV inside the valence band. The energy of so spread a hole depends on the cell. At its one k-point, the perfect crystal's highest filled level lies 0.27 eV below the valence-band top, and the hole gains up to 0.09 eV by exchange with itself.", "The study in r²SCAN has these doubts, which the hybrid hasn't tested. Two or more of the vacancy's holes can bond the anions around it in many ways, and the search began from few of those. In our tests on cations' vacancies a wider one lowered some states by over 1 eV, and changed the stable charges of 25 of 38, mostly by adding a positive one low in the gap. So at the charges that hold that many holes the energy may be too high, and a stable charge or a level may be missing or wrong.", "The remaining notes are on the crystal's structure and ground state.", "At its size, the gap in r²SCAN is typically 20 to 40% too narrow, by our tests, and can be under half the real one."]}, "run_times": {"this_property": ["Our DFT code, r²SCAN single point (20 atoms, 36 k-points): 7 s on 4 vCPUs (AMD EPYC).", "Our DFT code, HSE06 single point with band energies (20 atoms, 75 k-points, bands at 6 k-points): 4.6 min on 16 vCPUs (AMD EPYC).", "Our DFT code, r²SCAN single point with band energies (20 atoms, 75 k-points, bands at 4 k-points): 11 s on 4 vCPUs (AMD EPYC).", "Our DFT code, r²SCAN DFPT Γ-point phonons, permittivity and Born charges with their ground state (20 atoms, 48 k-points, 280-point k-mesh for the density and further k-points of its own for the field's response): 88 s on 16 vCPUs (AMD EPYC).", "pydefect, finite-size charge corrections, 21 runs: 2 to 4 s each on 4 vCPUs, summing to 63 s.", "Its runs, timed or not, include those on the perfect crystal, and the semilocal search for the defect's structures."]}}